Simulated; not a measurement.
{"formula": "NaAtBr2", "space_group": "R-3m", "property": "relaxed structure and formation energy", "method": {"name": "r²SCAN+rVV10", "program": "our DFT code", "known_error": "On compounds with a large volume per atom in our tests, it missed measured formation enthalpies by 0.06 eV per atom and volumes by 1.7% on average."}, "notes": ["A learned potential took the relaxation's first steps, and DFT finished it. No distortion of lower symmetry was looked for, except any that an order of spins or orbitals brings, so the crystal may be unstable against one.", "The values with spin–orbit coupling rest on a further run, with no atom moved. All the others leave it out. In our tests on six compounds, our DFT code and VASP differed by 0.01 eV per atom on average in the coupling's effect on the formation energy.", "The hull is built from a list of measured and predicted phases of these elements, in the same method. Most of those were relaxed by a learned potential and then loosely by DFT, which in a few left the potential's cell as it was.", "The formation energy is relative to bcc Na, solid At₂ (a calculated form, as the solid has never been made) and solid Br₂.", "Our list of phases has no other structure of this formula, so none was compared.", "Nearly all the compounds of At from which the hull is built are copies of like elements' compounds, so a missing competing phase is likelier than usual.", "Spin–orbit coupling, left out unless a result names it, is strong in At. In our r²SCAN tests it raised four astatides' formation energies by 0.2 eV per At atom, lowered KAtF₄'s by as much, and narrowed the astatides' gaps by up to 0.9 eV.", "Astatine has no stable isotope, so this crystal is radioactive.", "Its two gaps alone don't show whether spin–orbit coupling has inverted the bands.", "With spin–orbit coupling a gap in r²SCAN+rVV10 is usually too narrow, unless the bands are inverted, so it needn't be nearer the real one than the gap without."], "caution": "Some of these results are doubtful; see the notes after them.", "values": {"formation_energy_eV_per_atom": -0.917, "energy_above_hull_meV_per_atom": 48, "band_gap_eV": 1.0, "gap_is_direct": false, "least_direct_gap_eV": 1.08, "density_g_per_cm3": 4.49, "volume_Å3_per_atom": 36.33, "magnetic_order": "none", "formation_energy_with_spin_orbit_eV_per_atom": -0.958, "band_gap_with_spin_orbit_eV": 0.64, "least_direct_gap_with_spin_orbit_eV": 0.71, "dimensions_of_bonding": 3, "is_polar": false, "nearest_neighbours_Å": {"At–Br": 2.79, "Na–Br": 2.95}, "neighbours": {"Na": "6 Br at 2.95 Å [NaBr₆ octahedron, angles 82 to 98°]", "At": "2 Br at 2.79 Å (180° apart)", "Br": "1 At at 2.79 Å and 3 Na at 2.95 Å"}, "lowest_mixture_of_other_formulas": [{"formula": "AtBr", "space_group": "Cmcm", "share_of_atoms": 0.5, "formation_energy_eV_per_atom": -0.13, "structure_is_by_analogy": true}, {"formula": "NaBr", "space_group": "Fm-3m", "share_of_atoms": 0.5, "formation_energy_eV_per_atom": -1.8, "structure_is_from": "the Materials Project"}], "energy_above_that_mixture_meV_per_atom": 48}, "structure": {"cell": {"a": 4.455, "c": 25.365}, "sites": [["Na", "3a", 0, 0, 0], ["At", "3b", 0, 0, 0.5], ["Br", "6c", 0, 0, 0.3901]], "relaxed_in": "r²SCAN+rVV10", "before_relaxation": {"source": "a guess, made by putting other elements into another crystal's structure, with its cell estimated from like compounds, by learned potentials and a fit to DFT's volumes", "space_group": "R-3m", "cell": {"a": 4.608, "c": 24.995}, "sites": [["Na", "3a", 0, 0, 0], ["At", "3b", 0, 0, 0.5], ["Br", "6c", 0, 0, 0.3882]]}}, "notes_on_the_results": {"notes": ["The relaxed crystal is itself among the listed phases, one built by analogy with a form of NaIBr₂.", "No moments survive from a start with parallel spins.", "The band gap is indirect, from Γ to the zone-boundary point k = (0, 0, 1.5). The least direct gap lies at the zone-boundary point k = (0, 0, 1.5). Here k is in the reciprocal axes of the conventional cell.", "At its size, the gap in r²SCAN+rVV10 is typically 20 to 40% too narrow, by our tests, and can be under half the real one."]}, "run_times": {"relaxation_and_ground_state": ["The learned potential PET-MAD, first guess at the structure, which DFT may not use (4 atoms): 10 s on 4 vCPUs (AMD EPYC).", "Our DFT code, r²SCAN+rVV10 single point, 2 runs (4 atoms): 6 s (100 k-points) and 19 s (64 k-points, spin-polarised) on 4 vCPUs (Intel Xeon).", "Our DFT code, r²SCAN+rVV10 relaxation, 2 runs (4 atoms): 19 s (338 k-points, 3 steps) and 80 s (64 k-points, 16 steps) on 4 vCPUs (Intel Xeon).", "Our DFT code, r²SCAN+rVV10 single point with band energies, 2 runs (4 atoms, 196 k-points): 8 s (bands at 6 k-points) and 10 s (bands at 98 k-points) on 4 vCPUs (Intel Xeon).", "Our DFT code, r²SCAN+rVV10+SOC single point with band energies (4 atoms, 100 k-points, bands at 10 k-points): 26 s on 4 vCPUs (Intel Xeon).", "Our DFT code, r²SCAN+rVV10+SOC single point with band energies (4 atoms, 100 k-points, with a search for the band edges): 16 s on 16 vCPUs (Intel Xeon).", "Together these used 16 vCPU-minutes."]}}